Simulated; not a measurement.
{"formula": "Sr6InGa2", "space_group": "Immm", "property": "plasma frequency and Fermi velocity", "method": {"name": "r²SCAN", "program": "The DFT code and BoltzTraP2 26.3.1", "known_error": "In our tests on 28 metals, its plasma frequencies missed the measured ones by 13% in the median and were mostly too high, most of all in the magnets Fe and FeSn, at 1.7 and 2.6 times the measured."}, "notes": ["BoltzTraP2 interpolated the bands from 2744 irreducible k-points. The sums over the Fermi surface are at 300 K, without spin–orbit coupling. The plasma frequency is Drude's, unscreened. All electrons are taken to have one mean free path λ, which isn't calculated. Correlations that make electrons heavier are left out.", "These are the figures of the magnetic order that is given, and can change much with that order."], "caution": "The crystal's structure or ground state is in some doubt; see the notes after the results.", "structure": {"cell": {"a": 10.691, "b": 11.104, "c": 11.705}, "sites": [["Sr", "8l", 0, 0.1861, 0.2486], ["Sr", "8m", 0.3174, 0, 0.3357], ["Sr", "8n", 0.2766, 0.1772, 0], ["In", "2a", 0, 0, 0], ["In", "2c", 0.5, 0.5, 0], ["Ga", "4g", 0, 0.3231, 0], ["Ga", "4j", 0.5, 0, 0.1068]], "relaxed_in": "r²SCAN", "starting_structure": "a calculated one from the Alexandria database"}, "values": {"plasma_frequency_eV": 2.03, "rms_fermi_velocity_1e5_m_per_s": 2.98, "resistivity_times_mean_free_path_1e-16_ohm_m2": 43.0, "lowest_plasma_frequency_eV": 1.5, "highest_plasma_frequency_eV": 2.68, "resistivity_times_mean_free_path_along_best_axis_1e-16_ohm_m2": 34.4, "resistivity_times_mean_free_path_along_worst_axis_1e-16_ohm_m2": 56.9, "spin_polarisation_of_current_percent": -25}, "ground_state": {"method": "r²SCAN", "program": "dft", "energy_above_hull_meV_per_atom": 35, "magnetic_order": "ferromagnetic"}, "notes_on_the_results": {"notes": ["The plasma frequency is 2.68 eV along b, 1.71 along c and 1.50 along a, with a root mean square of 2.03.", "The resistivity times λ is 34.4 × 10⁻¹⁶ Ω m² along b, 43.2 along c and 56.9 along a, with a harmonic mean of 43.0.", "The mean plasma frequency is 1.24 eV for the majority spin and 1.60 eV for the minority spin, which add in squares. In these sums the two spins have 0.36 and 0.33 states per eV and atom, with root-mean-square velocities of 2.52 and 3.41 × 10⁵ m/s. With one relaxation time, the current's spin polarisation is 25%, in favour of the minority spin.", "The remaining notes are on the crystal's structure and ground state.", "DFT often gives a metal weak moments that the real one lacks, so this one's may not be real."]}, "run_times": {"this_property": ["r²SCAN single point with band energies, 15 runs (18 atoms, 144 k-points, spin-polarised): from 88 s (bands at 25 k-points) to 12 min (bands at 320 k-points) on 16 vCPUs, summing to 60 min.", "BoltzTraP2, band interpolation and Boltzmann transport, 6 runs (18 atoms): from 4 s (22 bands, 25 irreducible k-points) to 61 s (23 bands, 2,744 irreducible k-points) on 4 vCPUs (AMD EPYC), summing to 91 s.", "Together these used 16 vCPU-hours."]}}